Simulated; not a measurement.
{"formula": "NiO", "space_group": "Fm-3m", "property": "the elastic constants, and the bulk, shear and Young's moduli", "method": {"name": "small strains, starting from the crystal as relaxed in AM05", "program": "VASP 6.6.1", "run_in": "AM05", "as_run": ["VASP strained the relaxed crystal, in AM05."], "in_general": "The cell is strained slightly along each independent direction, its atoms are relaxed, and the elastic constants are read from the stresses, in the ground state's own method and magnetic order. The moduli are Hill's means for a dense polycrystal at 0 K. They say how a perfect crystal gives at first, and nothing of when it yields or breaks. Our DFT code, VASP or ABINIT gives the forces and stresses, and our own scripts fit the constants to them. Outside our DFT code they also relax the atoms, and they correct VASP's stress for its cutoff."}, "notes": ["VASP strained the relaxed crystal, in AM05."], "structure": {"cell": {"a": 4.117}, "sites": [["Ni", "4a", 0, 0, 0], ["O", "4b", 0.5, 0.5, 0.5]], "relaxed_in": "AM05", "starting_structure": "a measured one from the Crystallography Open Database"}, "values": {"bulk_modulus_in_GPa": 220, "shear_modulus_in_GPa": 72, "Young's_modulus_in_GPa": 195}, "notes_on_the_results": {"notes": ["Elastic constants in GPa (atoms relaxed under strains of about 1%, averaged over magnetic domains): C₁₁ = 381, C₁₂ = 139, C₄₄ = 50.4.", "A polycrystal, by Hill's mean: bulk modulus 220 GPa, shear modulus 72.2 GPa, Young's modulus 195 GPa, Poisson's ratio 0.35."]}, "run_times": {"this_calculation": ["The learned potential PET-OMat, finite-difference Hessian to precondition DFT's relaxation, 5 runs (4 atoms): 1 s each on 4 vCPUs (AMD EPYC), summing to 5 s.", "VASP, AM05 relaxation in a fixed cell for the elastic constants, 5 runs (4 atoms, 1,372 k-points, spin-polarised, 1 step): 51 s to 1.9 min each on 16 vCPUs, summing to 8.0 min.", "Together these used 2.1 vCPU-hours."]}}